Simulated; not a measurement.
{"formula": "AgZnVO4", "space_group": "I-4", "property": "Seebeck coefficient against doping and temperature", "of": {"carriers": "electrons"}, "method": {"name": "Boltzmann equation at a constant relaxation time, on r²SCAN's bands with spin–orbit coupling", "program": "The DFT code and BoltzTraP2 26.3.1", "known_error": "In our only tests with gaps over 1 eV in r²SCAN, on three oxides and TiCoSb, whose gaps reach 2.2 eV, it fell short of all 14 measured coefficients, typically by a third."}, "notes": ["BoltzTraP2 interpolated the bands from 161 k-points that symmetry leaves distinct, and misses further points near the edges by about 1 meV.", "Each mass is that of one parabolic band with as many electrons and the same conductivity or Seebeck coefficient.", "The values without an axis are for grains of all orientations side by side.", "While one sign of carrier conducts, the coefficient depends on how the relaxation time changes with energy, and not on its length. The second set of values has scattering in proportion to the density of states, which in doped crystals missed measurements by more, nearly always falling short, and sometimes had the wrong sign.", "Doping only moves the Fermi level in the static crystal's bands, which is crude at 10²¹ per cm³. Phonon drag and polarons are left out, and whether the crystal can be so doped or so heated isn't calculated.", "The remaining notes are on the crystal's structure and ground state.", "r²SCAN puts Cu's and Ag's filled d levels too high, so such a compound's gap is typically 0.8 to 1.5 eV too narrow, and can close."], "caution": "Some of these results are doubtful; see the notes after them.", "values": {"net_doping_per_cm3": [1e+18, 1e+19, 1e+20, 1e+21], "seebeck_coefficient_microvolt_per_K": {"300 K": [-554, -357, -172, -55], "600 K": [-652, -454, -262, -109], "900 K": [-715, -517, -322, -149]}, "seebeck_coefficient_with_scattering_by_density_of_states_microvolt_per_K": {"300 K": [-498, -303, -126, -18], "600 K": [-589, -391, -199, -46], "900 K": [-642, -444, -249, -76]}, "seebeck_coefficient_by_axis_microvolt_per_K": {"a": {"300 K": [-555, -358, -174, -57], "600 K": [-655, -457, -265, -113], "900 K": [-721, -523, -328, -157]}, "c": {"300 K": [-553, -356, -171, -54], "600 K": [-649, -451, -259, -104], "900 K": [-708, -510, -314, -139]}}, "conductivity_over_relaxation_time_1e18_per_ohm_m_s": {"300 K": [0.017, 0.17, 1.7, 14], "600 K": [0.015, 0.15, 1.5, 13], "900 K": [0.014, 0.14, 1.3, 12]}, "conductivity_over_relaxation_time_by_axis_1e18_per_ohm_m_s": {"a": {"300 K": [0.014, 0.14, 1.3, 11], "600 K": [0.012, 0.12, 1.2, 11], "900 K": [0.011, 0.11, 1.1, 9.7]}, "c": {"300 K": [0.024, 0.24, 2.4, 19], "600 K": [0.022, 0.22, 2.1, 18], "900 K": [0.019, 0.19, 1.8, 16]}}, "fermi_level_above_the_conduction_band_bottom_eV": {"300 K": [-0.1, -0.04, 0.03, 0.2], "600 K": [-0.26, -0.14, -0.01, 0.18], "900 K": [-0.45, -0.27, -0.09, 0.14]}, "conductivity_mass_in_electron_masses": {"300 K": [1.6, 1.6, 1.7, 2.1], "600 K": [1.8, 1.8, 1.9, 2.2], "900 K": [2.1, 2.1, 2.1, 2.4]}, "seebeck_mass_in_electron_masses": {"300 K": [1.6, 1.6, 1.6, 1.9], "600 K": [1.7, 1.7, 1.7, 2.0], "900 K": [1.9, 1.9, 1.9, 2.0]}, "highest_power_factor_over_relaxation_time_1e10_W_per_m_K2_s": {"300 K": 5.1, "600 K": 15, "900 K": 26}, "doping_at_that_power_factor_per_cm3": {"300 K": 2e+20, "600 K": 1e+21, "900 K": 1e+21}, "seebeck_coefficient_at_that_power_factor_microvolt_per_K": {"300 K": -138, "600 K": -109, "900 K": -149}, "gap_of_these_bands_eV": 2.42}, "structure": {"cell": {"a": 5.113, "c": 8.162}, "sites": [["Ag", "2a", 0, 0, 0], ["Zn", "2b", 0, 0, 0.5], ["V", "2c", 0, 0.5, 0.25], ["O", "8g", 0.1582, 0.2746, 0.3704]], "relaxed_in": "r²SCAN", "starting_structure": "a calculated one from the Alexandria database"}, "ground_state": {"method": "r²SCAN", "program": "dft", "energy_above_hull_meV_per_atom": 19, "magnetic_order": "none"}, "notes_on_the_results": {"notes": ["The bands have a gap of 2.42 eV, against a gap of 2.49 eV without spin–orbit coupling.", "Within 0.3 eV of their bottom, the conduction bands have minima at the zone-boundary point k = (0, 0, 1) (one valley) and at Γ (one valley, 0.23 eV higher). Here k is in the reciprocal axes of the conventional cell. Valleys with a barrier of under 15 meV between them count as one.", "The highest power factor is sought among the dopings of 10¹⁷ to 10²¹ per cm³ that give the coefficient the carriers' own sign, and leave the Fermi level within 0.5 eV of the gap. At 600 and 900 K it is still rising at one of those limits."]}, "run_times": {"this_property": ["r²SCAN+SOC single point with band energies, 2 runs (7 atoms, 5×5×5 k-mesh): 16 s (bands at 61 k-points) and 30 s (bands at 140 k-points) on 16 vCPUs (Intel Xeon).", "BoltzTraP2, band interpolation and Boltzmann transport (7 atoms, 16 bands, 161 irreducible k-points): 11 s on 4 vCPUs (Intel Xeon).", "BoltzTraP2, band interpolation and search for valleys (7 atoms, 16 bands, 161 irreducible k-points): 3 s on 4 vCPUs (Intel Xeon).", "Together these used 13 vCPU-minutes."]}}